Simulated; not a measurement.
{"material": "amorphous SiO₂/largely crystalline HfO₂ with an oxide layer of 50% Li and 50% P", "family": "dipole layers between amorphous silica and largely crystalline hafnia", "design": {"dopant": "Li", "codopant": "P", "share": 50}, "added_cations_1e14_per_cm2": {"Li": 3.63, "P": 3.63}, "method": "Learned potentials made this structure. NEP89 quenched the two films, and PET-MAD relaxed them, and then, with every mass set to 25 u, melted the middle of the stack at 5000 K, held it at 3200 K for 4.5 ps, cooled it to 1400 K in 9 ps and then to 100 K, and relaxed it. r²SCAN at 500 eV (PAW, Γ point, dipole correction) then relaxed it for up to 12 steps, towards 0.12 eV/Å. Atoms tagged 0 stayed where the potentials put them, and those tagged 2 moved as one body. The undoped stacks' and crystalline oxides' values were calculated beforehand in the DFT code, with the same PAW files. A threshold shift is the vacuum step of a blank, which is the same stack with a layer of HfO₂, less this stack's. In trials with P alone, no chain of bonds joined the silica to the hafnia in 3 of 16 cells. The shift of such a cell is that of two separate faces with the oxide between them, and not of a bonded gate stack.", "check_against_measurements": "This method missed its check: for six elements, differences between mean shifts were 0.32 V off, where 0.25 was allowed and predicting no change gives 0.44. That supports a large change's direction, and not its size. The other quantities are unchecked. No measured shift was compared for Li. No measured shift was compared for P.", "limits": "There is no silicon channel, gate metal or fixed charge, and the layer was put at the interface by hand. The potentials have no explicit long-range electrostatics. PET-MAD's energies favour large dipoles more than r²SCAN's do, so it probably exaggerates differences between layers. The slab's free faces can set its gap. The melt's height is fixed by an assumed volume for each oxide, which the added thickness mostly repeats.", "note": "This is one small glass. Its step scatters from glass to glass by 0.6 to 1.2 V, depending on the layer, so only the mean of many is a prediction. A state's shares are as the DFT code divides it among the atoms, and another division would give other shares.", "zero_of_the_shifts": "The blank only adds HfO₂ to HfO₂, which should shift nothing, yet its vacuum step lies 0.26 ± 0.05 V from that of the stack with no layer, for an unknown cause. So the zero of these shifts is unsure by about that much, and those from the blank were mostly more negative than the measured ones.", "threshold_shift_of_all_cells_V": {"mean": -0.717, "standard_error": 0.1, "cells": 127, "mean_from_the_stack_with_no_layer": -0.445}, "r2SCAN": {"vacuum_step_hafnia_less_silica_eV": -0.307, "slab_gap_eV": 4.482, "highest_filled_state_shares": {"O": 0.96, "Si": 0.0, "Hf": 0.04, "P": 0.0, "Li": 0.0}, "lowest_empty_state_shares": {"O": 0.65, "Si": 0.2, "Hf": 0.13, "P": 0.0, "Li": 0.01}, "threshold_shift_V": -1.286, "largest_force_left_eV_per_angstrom": 0.053, "dopants": {"Li": {"effective_coordination_number": 3.44, "oxygen_bond_angstrom": 1.969, "share_of_its_oxygens_on_Si": 0.33, "share_of_its_oxygens_on_Hf": 0.8}, "P": {"effective_coordination_number": 3.98, "oxygen_bond_angstrom": 1.539, "share_of_its_oxygens_on_Si": 0.0, "share_of_its_oxygens_on_Hf": 1.0}}, "Si_O_Si_bridges": 47, "oxygens_on_one_Si": 2, "O_O_bonds": 0}, "structure_from_the_learned_potentials": {"cell_angstrom": [10.5, 10.5, 29.0], "elements": "O O O Si O O Si O O Si Si Si O O Si Si O Si O Si O Si Si Si O O Si O Si O O O Si Si O O Si O O Si O O Si O O O O O O O O O O Si O Si Si O O Si O O O O O O O O Si O O O O O O O Hf Hf Hf Hf Hf Hf O Hf O Hf O O O O Hf O Hf O O O Hf O O Hf O O O O O O Hf Hf O O O O Hf Hf O O O O O O O O O O Hf O O O O O Hf Hf Hf Hf O Hf O Hf O O O O O Hf O O O O P P O O O P O Li O O Li O Li P Li O", "tags": "10010000100000111011110111110010001010000100001011110011000110000111010121122221211111121222112222112211111121212121211121222121221122221212122111111111111111111111", "positions_angstrom": [[1.205, 0.058, 12.666], [1.394, 6.51, 7.49], [8.62, 4.161, 5.233], [0.409, 6.677, 11.138], [8.257, 10.079, 8.772], [5.277, 7.773, 5.705], [3.845, 8.242, 6.272], [9.301, 0.424, 6.671], [5.36, 8.223, 10.251], [4.896, 7.31, 8.983], [1.675, 0.043, 8.858], [8.517, 4.153, 8.361], [9.757, 8.275, 7.404], [2.667, 0.768, 7.821], [8.399, 10.221, 10.4], [7.022, 2.496, 11.125], [5.683, 2.353, 12.039], [6.628, 7.547, 6.558], [4.147, 6.084, 9.796], [2.616, 0.19, 11.88], [4.056, 2.207, 9.984], [6.456, 7.937, 11.408], [4.367, 3.67, 6.275], [4.169, 8.222, 13.158], [7.61, 9.04, 11.211], [9.664, 5.803, 11.743], [8.221, 5.286, 11.206], [0.65, 7.99, 12.069], [2.022, 5.938, 6.108], [6.277, 7.185, 8.125], [7.884, 1.126, 11.051], [3.202, 4.806, 6.141], [3.911, 0.792, 6.811], [8.727, 9.536, 7.322], [6.52, 2.714, 9.584], [3.847, 7.892, 7.876], [0.013, 9.47, 12.367], [3.892, 2.138, 5.853], [4.679, 3.568, 7.865], [0.535, 7.675, 8.211], [0.061, 2.708, 6.402], [7.818, 3.79, 11.731], [7.195, 4.681, 5.903], [7.486, 8.92, 6.491], [1.434, 8.998, 8.454], [0.747, 5.16, 5.391], [1.012, 2.781, 14.85], [3.81, 9.864, 6.03], [0.011, 7.126, 9.639], [9.905, 9.986, 10.934], [5.817, 8.29, 12.878], [3.163, 1.657, 12.319], [7.202, 4.192, 7.441], [10.064, 4.243, 6.052], [7.08, 6.433, 11.467], [3.393, 5.752, 11.227], [5.148, 2.332, 8.793], [7.341, 6.294, 5.842], [0.371, 0.977, 8.657], [4.161, 2.67, 11.538], [2.318, 0.059, 10.32], [2.702, 7.331, 5.518], [9.688, 4.899, 7.504], [8.979, 2.593, 8.477], [5.714, 4.137, 5.425], [1.778, 5.812, 11.073], [3.799, 4.242, 11.686], [8.32, 5.074, 9.628], [9.943, 1.676, 7.526], [3.778, 6.812, 12.407], [5.21, 1.019, 7.807], [3.586, 9.511, 12.368], [10.003, 0.799, 23.767], [3.795, 8.267, 14.719], [9.324, 10.292, 16.858], [1.254, 3.192, 21.751], [3.006, 4.609, 22.233], [1.253, 1.946, 23.339], [8.259, 7.191, 23.342], [7.629, 1.135, 16.402], [6.506, 4.61, 22.232], [8.338, 3.296, 19.512], [2.958, 0.896, 16.012], [10.321, 5.658, 17.667], [1.362, 4.309, 17.861], [2.885, 9.468, 16.333], [10.371, 7.048, 19.098], [8.265, 8.44, 21.76], [3.078, 3.971, 20.106], [1.255, 5.72, 21.952], [10.006, 9.855, 22.245], [1.257, 8.441, 21.759], [0.087, 0.493, 18.391], [10.036, 4.434, 20.064], [10.009, 8.487, 23.722], [3.005, 8.489, 23.715], [8.255, 1.944, 23.337], [3.003, 3.242, 23.708], [8.987, 2.051, 15.035], [6.742, 6.118, 17.844], [10.004, 3.24, 23.713], [4.754, 0.471, 21.948], [10.195, 9.725, 19.95], [6.807, 1.723, 19.951], [2.838, 7.01, 19.554], [2.948, 9.565, 20.192], [4.384, 8.205, 19.565], [1.181, 3.267, 19.66], [4.757, 5.724, 21.944], [1.874, 1.701, 18.558], [6.502, 3.24, 23.703], [1.377, 9.422, 17.815], [3.003, 9.857, 22.241], [10.073, 8.786, 15.641], [3.01, 6.046, 23.761], [8.399, 5.109, 18.21], [8.257, 0.467, 21.953], [9.993, 1.969, 19.643], [9.796, 4.282, 15.983], [1.297, 9.444, 15.089], [3.004, 0.801, 23.764], [8.135, 2.397, 17.746], [1.252, 0.469, 21.954], [4.752, 3.197, 21.749], [6.504, 9.858, 22.241], [6.429, 4.24, 19.867], [6.506, 6.047, 23.76], [5.894, 6.882, 19.332], [8.26, 3.192, 21.751], [8.257, 5.72, 21.949], [2.272, 2.624, 16.7], [4.816, 3.04, 19.716], [4.753, 1.947, 23.333], [4.758, 7.193, 23.339], [10.005, 6.045, 23.765], [10.006, 4.607, 22.237], [6.067, 7.198, 16.055], [1.256, 7.192, 23.343], [4.629, 1.05, 19.264], [6.508, 8.489, 23.713], [0.155, 7.046, 16.329], [4.756, 8.446, 21.757], [6.502, 0.8, 23.761], [1.33, 8.299, 19.647], [5.986, 2.387, 15.894], [4.25, 3.05, 17.679], [9.532, 9.462, 13.626], [3.77, 3.634, 15.444], [6.078, 0.535, 19.273], [4.995, 3.452, 16.346], [6.555, 0.246, 17.87], [6.891, 9.662, 15.597], [7.825, 7.941, 17.439], [10.153, 2.864, 15.618], [4.141, 8.654, 17.626], [1.477, 0.828, 14.433], [6.222, 9.722, 20.058], [0.182, 2.07, 16.879], [8.825, 8.226, 19.797], [8.267, 7.774, 14.991], [4.356, 6.757, 15.737], [7.216, 8.212, 16.021], [7.643, 9.146, 13.65], [5.67, 4.785, 16.688]]}, "structure_after_r2SCAN": {"cell_angstrom": [10.5, 10.5, 29.0], "elements": "O O O Si O O Si O O Si Si Si O O Si Si O Si O Si O Si Si Si O O Si O Si O O O Si Si O O Si O O Si O O Si O O O O O O O O O O Si O Si Si O O Si O O O O O O O O Si O O O O O O O Hf Hf Hf Hf Hf Hf O Hf O Hf O O O O Hf O Hf O O O Hf O O Hf O O O O O O Hf Hf O O O O Hf Hf O O O O O O O O O O Hf O O O O O Hf Hf Hf Hf O Hf O Hf O O O O O Hf O O O O P P O O O P O Li O O Li O Li P Li O", "tags": "10010000100000111011110111110010001010000100001011110011000110000111010121122221211111121222112222112211111121212121211121222121221122221212122111111111111111111111", "positions_angstrom": [[1.213, -0.044, 12.667], [1.394, 6.51, 7.49], [8.62, 4.161, 5.233], [0.404, 6.616, 11.099], [8.257, 10.079, 8.772], [5.277, 7.773, 5.705], [3.845, 8.242, 6.272], [9.301, 0.424, 6.671], [5.361, 8.221, 10.237], [4.896, 7.31, 8.983], [1.675, 0.043, 8.858], [8.517, 4.153, 8.361], [9.757, 8.275, 7.404], [2.667, 0.768, 7.821], [8.403, 10.175, 10.405], [7.011, 2.449, 11.122], [5.666, 2.336, 12.023], [6.628, 7.547, 6.558], [4.15, 6.062, 9.747], [2.615, 0.166, 11.886], [4.049, 2.192, 9.966], [6.463, 7.876, 11.374], [4.367, 3.67, 6.275], [4.175, 8.174, 13.084], [7.647, 8.946, 11.178], [9.66, 5.755, 11.72], [8.214, 5.235, 11.206], [0.667, 7.92, 12.018], [2.022, 5.938, 6.108], [6.277, 7.185, 8.125], [7.838, 1.058, 11.051], [3.202, 4.806, 6.141], [3.911, 0.792, 6.811], [8.727, 9.536, 7.322], [6.523, 2.696, 9.578], [3.847, 7.892, 7.876], [0.012, 9.38, 12.353], [3.892, 2.138, 5.853], [4.679, 3.568, 7.865], [0.535, 7.675, 8.211], [0.061, 2.708, 6.402], [7.835, 3.731, 11.712], [7.195, 4.681, 5.903], [7.486, 8.92, 6.491], [1.434, 8.998, 8.454], [0.747, 5.16, 5.391], [0.828, 2.431, 14.692], [3.81, 9.864, 6.03], [-0.01, 7.094, 9.612], [9.911, 9.952, 10.93], [5.819, 8.224, 12.826], [3.14, 1.642, 12.294], [7.202, 4.192, 7.441], [10.064, 4.243, 6.052], [7.052, 6.363, 11.442], [3.374, 5.714, 11.164], [5.148, 2.332, 8.793], [7.341, 6.294, 5.842], [0.371, 0.977, 8.657], [4.144, 2.647, 11.525], [2.308, 0.044, 10.32], [2.702, 7.331, 5.518], [9.688, 4.899, 7.504], [8.979, 2.593, 8.477], [5.714, 4.137, 5.425], [1.762, 5.741, 10.989], [3.8, 4.223, 11.645], [8.305, 5.063, 9.623], [9.943, 1.676, 7.526], [3.744, 6.806, 12.301], [5.21, 1.019, 7.807], [3.629, 9.507, 12.336], [9.86, 0.204, 23.571], [3.794, 8.159, 14.63], [9.186, 9.856, 16.695], [1.11, 2.597, 21.555], [2.863, 4.014, 22.036], [1.11, 1.351, 23.143], [8.116, 6.596, 23.146], [7.47, 0.668, 16.206], [6.362, 4.015, 22.036], [8.171, 2.784, 19.344], [2.732, 0.524, 15.834], [10.166, 5.152, 17.551], [1.228, 3.84, 17.703], [2.743, 9.12, 16.215], [10.186, 6.541, 18.973], [8.122, 7.845, 21.564], [2.94, 3.43, 19.921], [1.112, 5.124, 21.756], [9.863, 9.26, 22.049], [1.114, 7.846, 21.563], [-0.079, 0.023, 18.227], [9.892, 3.912, 19.858], [9.866, 7.892, 23.526], [2.862, 7.894, 23.519], [8.112, 1.349, 23.141], [2.86, 2.647, 23.511], [8.811, 1.644, 14.852], [6.658, 5.644, 17.495], [9.861, 2.645, 23.516], [4.611, -0.124, 21.752], [10.059, 9.206, 19.771], [6.632, 1.161, 19.752], [2.665, 6.465, 19.322], [2.817, 9.004, 19.966], [4.229, 7.613, 19.354], [1.041, 2.75, 19.485], [4.614, 5.128, 21.748], [1.71, 1.219, 18.355], [6.359, 2.645, 23.507], [1.166, 8.918, 17.598], [2.86, 9.262, 22.045], [10.024, 8.318, 15.583], [2.867, 5.451, 23.564], [8.227, 4.623, 18.06], [8.114, -0.128, 21.757], [9.826, 1.463, 19.476], [9.584, 3.849, 15.862], [1.236, 8.918, 14.931], [2.861, 0.206, 23.567], [7.952, 1.902, 17.574], [1.109, -0.126, 21.758], [4.609, 2.602, 21.553], [6.361, 9.263, 22.044], [6.285, 3.673, 19.772], [6.363, 5.452, 23.564], [5.721, 6.302, 18.973], [8.117, 2.597, 21.555], [8.114, 5.125, 21.752], [2.102, 2.272, 16.507], [4.676, 2.5, 19.522], [4.61, 1.352, 23.137], [4.615, 6.598, 23.142], [9.862, 5.45, 23.568], [9.863, 4.012, 22.041], [6.057, 6.71, 15.657], [1.113, 6.597, 23.147], [4.455, 0.51, 19.039], [6.364, 7.894, 23.516], [0.041, 6.544, 16.229], [4.613, 7.85, 21.56], [6.359, 0.205, 23.565], [1.172, 7.782, 19.456], [5.799, 1.856, 15.668], [4.129, 2.609, 17.478], [9.522, 9.336, 13.595], [3.628, 3.184, 15.245], [5.902, -0.012, 19.058], [4.86, 2.969, 16.124], [6.379, -0.269, 17.648], [6.81, 9.208, 15.357], [7.752, 7.462, 17.136], [9.967, 2.448, 15.46], [3.977, 8.059, 17.383], [1.228, 0.416, 14.474], [6.048, 9.166, 19.828], [0.017, 1.62, 16.688], [8.682, 7.67, 19.65], [8.284, 7.407, 14.705], [4.274, 6.838, 15.866], [7.174, 7.754, 15.711], [7.695, 8.954, 13.532], [5.628, 4.254, 16.421]]}, "run_times": ["melt and quench of 2 cells with the learned potential PET-MAD, 64 runs (164 atoms): 2,331 to 5,961 s each on 4 vCPUs (AMD EPYC, Intel Xeon).", "r²SCAN relaxation, 128 runs (164 atoms): 110 to 1,378 s each on 16 vCPUs (AMD EPYC, Intel Xeon).", "HSE06 single point, 4 runs (164 atoms): 411 to 694 s each on 16 vCPUs (AMD EPYC, Intel Xeon)."]}